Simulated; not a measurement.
{"formula": "Zr5Sn3P", "space_group": "P6_3/mcm", "property": "surface energy and work function", "of": {"face": "(1 0 -1 1)", "termination": "half a plane of Zr2P, with ZrSn at 0.74 Å beneath it as cut"}, "method": {"name": "r²SCAN on a slab", "program": "dft", "known_error": "In our r²SCAN tests, work functions were 0.2 eV too low on average and up to 0.7 (37 faces of 16 crystals), and five elements' mean surface energies within 21% of measurement; compounds' are untested."}, "notes": ["The surface stress is rough: in our test on one face of a metal, it went from 0.8 to 1.9 N/m with the mesh and the thickness.", "The cut leaves half of one plane on each side, and a face that ends in a whole plane can have very different values.", "The cut breaks 21.9 Zr–Zr (2.98 to 3.72 Å), 20.7 Zr–Sn (3.01 to 3.24 Å), 3.7 Sn–Sn (3.44 Å) and 3.7 Zr–P (2.61 Å) bonds per nm², for the two new faces together.", "The slab is bare and stoichiometric. A learned potential (PET-OMat) chose its cut and starting positions, from which r²SCAN relaxed it. A reconstruction may have been missed, and no other thickness was tried.", "The values leave out spin–orbit coupling."], "structure": {"cell": {"a": 8.602, "c": 5.95}, "sites": [["Zr", "4d", "1/3", "2/3", 0], ["Zr", "6g", 0.25, 0, 0.25], ["Sn", "6g", 0.6004, 0, 0.25], ["P", "2b", 0, 0, 0]], "relaxed_in": "r²SCAN", "starting_structure": "a calculated one from the Materials Project", "slab": {"atoms": 108, "thickness_A": 13.9, "surface_cell": {"a": 10.46, "b": 16.04, "gamma": 77.8}}}, "values": {"surface_energy_J_per_m2": 1.62, "work_function_eV": 3.74, "tensile_surface_stress_averaged_over_directions_N_per_m": 1.3, "outer_atoms_move_out_from_slab_middle_A": {"Zr": -0.32, "P": 0.33}}, "ground_state": {"method": "r²SCAN", "program": "dft", "energy_above_hull_meV_per_atom": 0, "magnetic_order": "none"}, "notes_on_the_results": {"notes": ["Another cut of this face gives 1.62 J/m², as the mean of its two sides."]}, "run_times": {"this_property": ["The learned potential PET-OMat, first guess at the structure, which DFT may not use (18 atoms): 14 s on 4 vCPUs (AMD EPYC).", "The learned potential PET-OMat, screening and relaxations of candidate slabs, 4 runs (at most 112 atoms): from 60 s (1 face) to 3.3 min (11 faces) on 16 vCPUs (AMD EPYC), summing to 7.5 min.", "r²SCAN relaxation in a fixed cell, 6 runs (cell with vacuum): from 33 s (36 atoms, 35 k-points, 5 steps) to 3.6 min (108 atoms, 12 k-points, 6 steps) on 16 vCPUs (AMD EPYC), summing to 11 min.", "r²SCAN single point, 11 runs: from 19 s (18 atoms, 539 k-points) to 4.0 min (108 atoms, 24 k-points, cell with vacuum) on 16 vCPUs (AMD EPYC), summing to 17 min.", "Together these used 9.5 vCPU-hours.", "These runs were for 6 cuts of its faces together."]}}